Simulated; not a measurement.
{"material": "amorphous Sc₀.₆Ca₀.₄O₁.₃ on GaN", "family": "amorphous insulators on GaN and silicon carbide", "design": {"channel": "GaN", "host": "Sc", "guest": "Ca", "share": 0.4, "nitrogen": 0}, "what": "one periodic stack of amorphous Sc₀.₆Ca₀.₄O₁.₃ and GaN(0001), with two interfaces", "formula": "Ca20Ga120Sc30H18N120O74", "method": "Quenched from the melt with the learned potential PET-MAD, and partly relaxed in r²SCAN with the channel's inner planes held. The barriers use this stack's line-up, HSE06 edges for the channel, and dielectric-dependent PBE0 edges for the vibrating glass. The channel is two mirrored halves, whose backs are capped with hydrogen and face each other across a gap.", "check_against_measurements": {"summary": "Barriers for holes were compared with 18 photoemission values from three groups, mostly of simple oxides on GaN. A change of insulator within one group's values was 0.63 eV off, against 1.03 eV for predicting no change, but among the metal oxides alone it was hardly better than predicting no change. Barriers for electrons failed the same check (1.6 eV off, no better than no change), and oxynitrides, the interface's own dipole and the other properties are unchecked.", "properties": {"barrier for holes": {"bar": "missed, with an error in a change of 0.63 eV, where 0.5 was allowed and predicting no change gives 1.03", "least_change_taken_as_resolved": "0.65 eV"}}, "failed": {"barrier for electrons": "an error in a change of 1.63 eV, against a bar of 0.50 and 1.60 for predicting no change"}}, "known_limit": "Against 12 measured cases on GaN and SiC, ten of this method's conduction edges were within about 0.8 eV, as often high as low. MgO's was about 3 eV too low, and that of an oxide of Al and Ti 1.5 eV too high. So a change in the barrier for electrons between insulators was no better than predicting none.", "caveats": ["By our own rule, a cell is partly crystallised if its cations' strongest Bragg peak is over half a perfect crystal's. Glassy ones have 0.15 to 0.4 of it, and some lie between.", "The hybrid's gaps of these glasses can miss those of real films by about 2 eV either way. Silica's is 9.9 eV against a measured 8.9 (Afanas'ev and Stesmans, 2000), and MgO's barriers on GaN are 2.3 eV for holes and 0.1 for electrons, against a measured 1.2 and 2.8 (Supardan and colleagues, 2019)."], "quench_ps": 13.8, "partly_crystallised": false, "strongest_bragg_peak_of_the_cations": 0.38, "barriers_ev": {"electrons": 0.98, "holes": 1.52}, "r2scan_gap_at_one_k_point_ev": 1.782, "largest_force_left_ev_angstrom": 0.104, "structure_from_learned_potential": {"lattice_angstrom": [[9.567, 5.524, 0.0], [-9.567, 5.524, 0.0], [0.0, 0.0, 50.011]], "sites_fractional": [["Ga", 0.9996, 0.5046, 0.561], ["Ga", 0.1685, 0.8363, 0.5607], ["Ga", 0.002, 0.006, 0.563], ["Ga", 0.1693, 0.3395, 0.5608], ["Ga", 0.3392, 0.6698, 0.5618], ["Ga", 0.3336, 0.1721, 0.5617], ["Ga", 0.5053, 0.5051, 0.5617], ["Ga", 0.6716, 0.839, 0.5599], ["Ga", 0.5053, 0.0078, 0.5612], ["Ga", 0.6699, 0.3385, 0.564], ["Ga", 0.8388, 0.673, 0.5609], ["Ga", 0.8365, 0.1732, 0.5604], ["N", 0.1697, 0.6698, 0.5487], ["N", 0.3359, 0.0047, 0.549], ["N", 0.1677, 0.1716, 0.5485], ["N", 0.3378, 0.5041, 0.5481], ["N", 0.5023, 0.8383, 0.5484], ["N", 0.5025, 0.3356, 0.5491], ["N", 0.6711, 0.6714, 0.548], ["N", 0.839, 0.0064, 0.5479], ["N", 0.6694, 0.1731, 0.5481], ["N", 0.8339, 0.5033, 0.5485], ["N", 0.0046, 0.8412, 0.5483], ["N", 0.0029, 0.3402, 0.5481], ["Ga", 0.1671, 0.6668, 0.5094], ["Ga", 0.3339, 0.0009, 0.5095], ["Ga", 0.1666, 0.1669, 0.5095], ["Ga", 0.3341, 0.5005, 0.5094], ["Ga", 0.5, 0.8339, 0.5094], ["Ga", 0.5009, 0.3336, 0.51], ["Ga", 0.667, 0.6668, 0.5092], ["Ga", 0.8348, 0.0009, 0.5092], ["Ga", 0.667, 0.168, 0.5094], ["Ga", 0.8327, 0.4996, 0.5096], ["Ga", 0.0004, 0.8347, 0.5094], ["Ga", 0.0004, 0.3342, 0.5092], ["N", 0.0, 0.5, 0.4963], ["N", 0.1667, 0.8333, 0.4963], ["N", 0.0, 0.0, 0.4963], ["N", 0.1667, 0.3333, 0.4963], ["N", 0.3333, 0.6667, 0.4963], ["N", 0.3333, 0.1667, 0.4963], ["N", 0.5, 0.5, 0.4963], ["N", 0.6667, 0.8333, 0.4963], ["N", 0.5, 0.0, 0.4963], ["N", 0.6667, 0.3333, 0.4963], ["N", 0.8333, 0.6667, 0.4963], ["N", 0.8333, 0.1667, 0.4963], ["Ga", 0.0, 0.5, 0.4572], ["Ga", 0.1667, 0.8333, 0.4572], ["Ga", 0.0, 0.0, 0.4572], ["Ga", 0.1667, 0.3333, 0.4572], ["Ga", 0.3333, 0.6667, 0.4572], ["Ga", 0.3333, 0.1667, 0.4572], ["Ga", 0.5, 0.5, 0.4572], ["Ga", 0.6667, 0.8333, 0.4572], ["Ga", 0.5, 0.0, 0.4572], ["Ga", 0.6667, 0.3333, 0.4572], ["Ga", 0.8333, 0.6667, 0.4572], ["Ga", 0.8333, 0.1667, 0.4572], ["N", 0.1667, 0.6667, 0.4444], ["N", 0.3333, 1.0, 0.4444], ["N", 0.1667, 0.1667, 0.4444], ["N", 0.3333, 0.5, 0.4444], ["N", 0.5, 0.8333, 0.4444], ["N", 0.5, 0.3333, 0.4444], ["N", 0.6667, 0.6667, 0.4444], ["N", 0.8333, 1.0, 0.4444], ["N", 0.6667, 0.1667, 0.4444], ["N", 0.8333, 0.5, 0.4444], ["N", 0.0, 0.8333, 0.4444], ["N", 1.0, 0.3333, 0.4444], ["Ga", 0.1667, 0.6667, 0.4052], ["Ga", 0.3333, 1.0, 0.4052], ["Ga", 0.1667, 0.1667, 0.4052], ["Ga", 0.3333, 0.5, 0.4052], ["Ga", 0.5, 0.8333, 0.4052], ["Ga", 0.5, 0.3333, 0.4052], ["Ga", 0.6667, 0.6667, 0.4052], ["Ga", 0.8333, 1.0, 0.4052], ["Ga", 0.6667, 0.1667, 0.4052], ["Ga", 0.8333, 0.5, 0.4052], ["Ga", 0.0, 0.8333, 0.4052], ["Ga", 1.0, 0.3333, 0.4052], ["N", 0.0, 0.5, 0.3924], ["N", 0.1667, 0.8333, 0.3924], ["N", 0.0, 0.0, 0.3924], ["N", 0.1667, 0.3333, 0.3924], ["N", 0.3333, 0.6667, 0.3924], ["N", 0.3333, 0.1667, 0.3924], ["N", 0.5, 0.5, 0.3924], ["N", 0.6667, 0.8333, 0.3924], ["N", 0.5, 0.0, 0.3924], ["N", 0.6667, 0.3333, 0.3924], ["N", 0.8333, 0.6667, 0.3924], ["N", 0.8333, 0.1667, 0.3924], ["Ga", 0.0, 0.5, 0.3533], ["Ga", 0.1667, 0.8333, 0.3533], ["Ga", 0.0, 0.0, 0.3533], ["Ga", 0.1667, 0.3333, 0.3533], ["Ga", 0.3333, 0.6667, 0.3533], ["Ga", 0.3333, 0.1667, 0.3533], ["Ga", 0.5, 0.5, 0.3533], ["Ga", 0.6667, 0.8333, 0.3533], ["Ga", 0.5, 0.0, 0.3533], ["Ga", 0.6667, 0.3333, 0.3533], ["Ga", 0.8333, 0.6667, 0.3533], ["Ga", 0.8333, 0.1667, 0.3533], ["N", 0.1667, 0.6667, 0.3405], ["N", 0.3333, 1.0, 0.3405], ["N", 0.1667, 0.1667, 0.3405], ["N", 0.3333, 0.5, 0.3405], ["N", 0.5, 0.8333, 0.3405], ["N", 0.5, 0.3333, 0.3405], ["N", 0.6667, 0.6667, 0.3405], ["N", 0.8333, 1.0, 0.3405], ["N", 0.6667, 0.1667, 0.3405], ["N", 0.8333, 0.5, 0.3405], ["N", 0.0, 0.8333, 0.3405], ["N", 1.0, 0.3333, 0.3405], ["H", 0.3333, 1.0, 0.3201], ["H", 0.1667, 0.1667, 0.3201], ["H", 0.3333, 0.5, 0.3201], ["H", 0.5, 0.8333, 0.3201], ["H", 0.6667, 0.6667, 0.3201], ["H", 0.6667, 0.1667, 0.3201], ["H", 0.8333, 0.5, 0.3201], ["H", 0.0, 0.8333, 0.3201], ["H", 1.0, 0.3333, 0.3201], ["Ga", 0.999, 0.5008, 0.0016], ["Ga", 0.1683, 0.8363, 0.9994], ["Ga", 0.0026, 0.0025, 0.9999], ["Ga", 0.1681, 0.3342, 0.0002], ["Ga", 0.3325, 0.6665, 0.0006], ["Ga", 0.3343, 0.1676, 0.9987], ["Ga", 0.5022, 0.5004, 0.9989], ["Ga", 0.6622, 0.8326, 0.9973], ["Ga", 0.4958, 0.9969, 0.9989], ["Ga", 0.6643, 0.3347, 0.0], ["Ga", 0.8335, 0.6683, 0.0003], ["Ga", 0.8323, 0.1661, 0.0069], ["N", 0.1659, 0.6678, 0.0128], ["N", 0.3341, 0.0025, 0.013], ["N", 0.1682, 0.1687, 0.0127], ["N", 0.3341, 0.4997, 0.0128], ["N", 0.4996, 0.8341, 0.013], ["N", 0.499, 0.3337, 0.0129], ["N", 0.6666, 0.6692, 0.012], ["N", 0.8315, 0.9978, 0.0122], ["N", 0.6643, 0.1661, 0.0122], ["N", 0.8314, 0.5004, 0.0134], ["N", 1.0, 0.8349, 0.0129], ["N", 0.0007, 0.3328, 0.0137], ["Ga", 0.1673, 0.6679, 0.0518], ["Ga", 0.3333, 0.0006, 0.0516], ["Ga", 0.1676, 0.1669, 0.0516], ["Ga", 0.3342, 0.5001, 0.0517], ["Ga", 0.5003, 0.8336, 0.0516], ["Ga", 0.4992, 0.3334, 0.0516], ["Ga", 0.6663, 0.6669, 0.0512], ["Ga", 0.8328, 0.997, 0.0522], ["Ga", 0.664, 0.1664, 0.0523], ["Ga", 0.8327, 0.5003, 0.0521], ["Ga", 0.0003, 0.8332, 0.0517], ["Ga", 0.0022, 0.3348, 0.053], ["N", 0.0, 0.5, 0.0647], ["N", 0.1667, 0.8333, 0.0647], ["N", 0.0, 0.0, 0.0647], ["N", 0.1667, 0.3333, 0.0647], ["N", 0.3333, 0.6667, 0.0647], ["N", 0.3333, 0.1667, 0.0647], ["N", 0.5, 0.5, 0.0647], ["N", 0.6667, 0.8333, 0.0647], ["N", 0.5, 0.0, 0.0647], ["N", 0.6667, 0.3333, 0.0647], ["N", 0.8333, 0.6667, 0.0647], ["N", 0.8333, 0.1667, 0.0647], ["Ga", 0.0, 0.5, 0.1039], ["Ga", 0.1667, 0.8333, 0.1039], ["Ga", 0.0, 0.0, 0.1039], ["Ga", 0.1667, 0.3333, 0.1039], ["Ga", 0.3333, 0.6667, 0.1039], ["Ga", 0.3333, 0.1667, 0.1039], ["Ga", 0.5, 0.5, 0.1039], ["Ga", 0.6667, 0.8333, 0.1039], ["Ga", 0.5, 0.0, 0.1039], ["Ga", 0.6667, 0.3333, 0.1039], ["Ga", 0.8333, 0.6667, 0.1039], ["Ga", 0.8333, 0.1667, 0.1039], ["N", 0.1667, 0.6667, 0.1167], ["N", 0.3333, 1.0, 0.1167], ["N", 0.1667, 0.1667, 0.1167], ["N", 0.3333, 0.5, 0.1167], ["N", 0.5, 0.8333, 0.1167], ["N", 0.5, 0.3333, 0.1167], ["N", 0.6667, 0.6667, 0.1167], ["N", 0.8333, 1.0, 0.1167], ["N", 0.6667, 0.1667, 0.1167], ["N", 0.8333, 0.5, 0.1167], ["N", 0.0, 0.8333, 0.1167], ["N", 1.0, 0.3333, 0.1167], ["Ga", 0.1667, 0.6667, 0.1558], ["Ga", 0.3333, 1.0, 0.1558], ["Ga", 0.1667, 0.1667, 0.1558], ["Ga", 0.3333, 0.5, 0.1558], ["Ga", 0.5, 0.8333, 0.1558], ["Ga", 0.5, 0.3333, 0.1558], ["Ga", 0.6667, 0.6667, 0.1558], ["Ga", 0.8333, 1.0, 0.1558], ["Ga", 0.6667, 0.1667, 0.1558], ["Ga", 0.8333, 0.5, 0.1558], ["Ga", 0.0, 0.8333, 0.1558], ["Ga", 1.0, 0.3333, 0.1558], ["N", 0.0, 0.5, 0.1686], ["N", 0.1667, 0.8333, 0.1686], ["N", 0.0, 0.0, 0.1686], ["N", 0.1667, 0.3333, 0.1686], ["N", 0.3333, 0.6667, 0.1686], ["N", 0.3333, 0.1667, 0.1686], ["N", 0.5, 0.5, 0.1686], ["N", 0.6667, 0.8333, 0.1686], ["N", 0.5, 0.0, 0.1686], ["N", 0.6667, 0.3333, 0.1686], ["N", 0.8333, 0.6667, 0.1686], ["N", 0.8333, 0.1667, 0.1686], ["Ga", 0.0, 0.5, 0.2077], ["Ga", 0.1667, 0.8333, 0.2077], ["Ga", 0.0, 0.0, 0.2077], ["Ga", 0.1667, 0.3333, 0.2077], ["Ga", 0.3333, 0.6667, 0.2077], ["Ga", 0.3333, 0.1667, 0.2077], ["Ga", 0.5, 0.5, 0.2077], ["Ga", 0.6667, 0.8333, 0.2077], ["Ga", 0.5, 0.0, 0.2077], ["Ga", 0.6667, 0.3333, 0.2077], ["Ga", 0.8333, 0.6667, 0.2077], ["Ga", 0.8333, 0.1667, 0.2077], ["N", 0.1667, 0.6667, 0.2205], ["N", 0.3333, 1.0, 0.2205], ["N", 0.1667, 0.1667, 0.2205], ["N", 0.3333, 0.5, 0.2205], ["N", 0.5, 0.8333, 0.2205], ["N", 0.5, 0.3333, 0.2205], ["N", 0.6667, 0.6667, 0.2205], ["N", 0.8333, 1.0, 0.2205], ["N", 0.6667, 0.1667, 0.2205], ["N", 0.8333, 0.5, 0.2205], ["N", 0.0, 0.8333, 0.2205], ["N", 1.0, 0.3333, 0.2205], ["H", 0.3333, 1.0, 0.2409], ["H", 0.1667, 0.1667, 0.2409], ["H", 0.3333, 0.5, 0.2409], ["H", 0.5, 0.8333, 0.2409], ["H", 0.6667, 0.6667, 0.2409], ["H", 0.6667, 0.1667, 0.2409], ["H", 0.8333, 0.5, 0.2409], ["H", 0.0, 0.8333, 0.2409], ["H", 1.0, 0.3333, 0.2409], ["O", 0.8349, 0.1746, 0.597], ["Sc", 0.2026, 0.8583, 0.675], ["O", 0.7299, 0.4914, 0.7037], ["Ca", 0.9961, 0.1806, 0.6239], ["O", 0.0995, 0.044, 0.8631], ["O", 0.0116, 0.0117, 0.9633], ["Sc", 0.8782, 0.7248, 0.6749], ["Ca", 0.3249, 0.2138, 0.8837], ["O", 0.3095, 0.0121, 0.6469], ["Sc", 0.6758, 0.0, 0.6151], ["Sc", 0.9917, 0.6727, 0.6211], ["O", 0.4756, 0.6553, 0.9164], ["Ca", 0.1903, 0.5368, 0.8264], ["Ca", 0.6866, 0.685, 0.6181], ["O", 0.3294, 0.3367, 0.9201], ["Sc", 0.7117, 0.3024, 0.7149], ["O", 0.846, 0.6694, 0.9631], ["Ca", 0.4249, 0.9773, 0.8753], ["Sc", 0.5072, 0.9829, 0.7255], ["Sc", 0.207, 0.0156, 0.8322], ["O", 0.3167, 0.1664, 0.5994], ["O", 0.3944, 0.1204, 0.849], ["O", 0.1658, 0.835, 0.5985], ["Ca", 0.1105, 0.5264, 0.6807], ["O", 0.1932, 0.5128, 0.9125], ["Ca", 0.3688, 0.6801, 0.7442], ["O", 0.6969, 0.492, 0.9163], ["O", 0.0366, 0.6819, 0.6951], ["O", 0.0833, 0.3854, 0.6469], ["Sc", 0.3361, 0.0029, 0.9388], ["O", 0.4504, 0.3335, 0.656], ["Sc", 0.1424, 0.1698, 0.9375], ["O", 0.3416, 0.1734, 0.9618], ["Ca", 0.8332, 0.3413, 0.6272], ["O", 0.9664, 0.5357, 0.8093], ["O", 0.3809, 0.9065, 0.7574], ["O", 0.1656, 0.3756, 0.8599], ["O", 0.5844, 0.3473, 0.7917], ["O", 0.889, 0.3955, 0.9125], ["O", 0.1653, 0.3529, 0.5978], ["O", 0.8828, 0.8408, 0.9111], ["O", 0.8414, 0.5496, 0.649], ["O", 0.0122, 0.7388, 0.7563], ["O", 0.5036, 0.4944, 0.9619], ["O", 0.9771, 0.0048, 0.8147], ["Sc", 0.9076, 0.6211, 0.725], ["Sc", 0.0281, 0.6807, 0.8386], ["Ca", 0.8614, 0.9288, 0.8529], ["O", 0.1733, 0.6812, 0.6463], ["Sc", 0.0363, 0.3872, 0.9365], ["O", 0.8597, 0.4308, 0.7439], ["Sc", 0.0848, 0.1118, 0.7831], ["O", 0.6384, 0.2534, 0.672], ["Ca", 0.4951, 0.188, 0.6227], ["O", 0.883, 0.8, 0.7132], ["O", 0.5168, 0.5122, 0.5979], ["O", 0.1851, 0.8349, 0.8681], ["O", 0.1955, 0.0201, 0.7686], ["O", 0.0198, 0.021, 0.6003], ["O", 0.9745, 0.4688, 0.9658], ["O", 0.4191, 0.9481, 0.6906], ["Ca", 0.0218, 0.4269, 0.7739], ["Sc", 0.3471, 0.5017, 0.9422], ["O", 0.8936, 0.7112, 0.8603], ["O", 0.2195, 0.6262, 0.7796], ["Sc", 0.3553, 0.5272, 0.8818], ["O", 0.5691, 0.8342, 0.7237], ["O", 0.0799, 0.2992, 0.8], ["O", 0.0006, 0.5149, 0.5994], ["O", 0.5518, 0.8886, 0.6489], ["Ca", 0.4704, 0.334, 0.8282], ["Sc", 0.1611, 0.9877, 0.6177], ["Sc", 0.6356, 0.0671, 0.6718], ["O", 0.0151, 0.5337, 0.8664], ["Sc", 0.1931, 0.7994, 0.7767], ["O", 0.646, 0.8328, 0.9612], ["O", 0.4775, 0.9786, 0.9626], ["O", 0.1701, 0.8559, 0.9632], ["Sc", 0.8615, 0.5491, 0.8894], ["O", 0.1884, 0.9886, 0.7025], ["O", 0.02, 0.2237, 0.9155], ["Ca", 0.3475, 0.3659, 0.6201], ["O", 0.162, 0.3384, 0.9628], ["O", 0.9023, 0.152, 0.8577], ["Sc", 0.647, 0.454, 0.6662], ["O", 0.165, 0.0089, 0.919], ["O", 0.4582, 0.1613, 0.9123], ["Sc", 0.8288, 0.4892, 0.9448], ["O", 0.3225, 0.6706, 0.8638], ["Ca", 0.7913, 0.5063, 0.7829], ["Sc", 0.5064, 0.3264, 0.9366], ["Sc", 0.0465, 0.8754, 0.8882], ["O", 0.2965, 0.5928, 0.705], ["O", 0.7184, 0.116, 0.7101], ["O", 0.9855, 0.0523, 0.7476], ["Sc", 0.0709, 0.9358, 0.7347], ["O", 0.5186, 0.0182, 0.5988], ["O", 0.1715, 0.8358, 0.8146], ["O", 0.446, 0.4361, 0.8648], ["Ca", 0.6834, 0.6893, 0.9322], ["O", 0.6756, 0.3361, 0.6004], ["O", 0.5249, 0.186, 0.7288], ["Sc", 0.164, 0.518, 0.6166], ["O", 0.3352, 0.6635, 0.5987], ["O", 0.3536, 0.8535, 0.9142], ["O", 0.2488, 0.1955, 0.8142], ["Sc", 0.1922, 0.6817, 0.8925], ["O", 0.0127, 0.6884, 0.9127], ["O", 0.6611, 0.3428, 0.9634], ["O", 0.027, 0.8424, 0.6488], ["O", 0.6864, 0.8542, 0.5965], ["O", 0.8619, 0.6881, 0.5972], ["O", 0.3362, 0.6554, 0.964], ["Ca", 0.3938, 0.1584, 0.6865], ["Sc", 0.474, 0.8142, 0.942], ["Ca", 0.8002, 0.9586, 0.7209], ["O", 0.792, 0.1282, 0.6472], ["Ca", 0.4311, 0.1542, 0.7695], ["O", 0.6754, 0.6597, 0.6651], ["Sc", 0.0038, 0.8447, 0.9438], ["Ca", 0.3565, 0.8406, 0.6227], ["Sc", 0.0793, 0.2072, 0.835], ["Sc", 0.9887, 0.3155, 0.8815], ["Ca", 0.4931, 0.7182, 0.6822]]}, "structure_after_r2scan": {"lattice_angstrom": [[9.567, 5.524, 0.0], [-9.567, 5.524, 0.0], [0.0, 0.0, 50.011]], "sites_fractional": [["Ga", 0.9976, 0.4998, 0.5609], ["Ga", 0.1662, 0.8326, 0.5608], ["Ga", 0.9995, 0.0024, 0.563], ["Ga", 0.1671, 0.3365, 0.5597], ["Ga", 0.3369, 0.6673, 0.561], ["Ga", 0.3295, 0.1679, 0.562], ["Ga", 0.5001, 0.5003, 0.5621], ["Ga", 0.6694, 0.8343, 0.5598], ["Ga", 0.5039, 0.0043, 0.5615], ["Ga", 0.665, 0.3342, 0.5627], ["Ga", 0.8367, 0.6688, 0.5608], ["Ga", 0.8341, 0.1693, 0.5599], ["N", 0.1667, 0.6663, 0.5486], ["N", 0.3343, 0.0015, 0.5494], ["N", 0.165, 0.1674, 0.5484], ["N", 0.336, 0.5021, 0.5477], ["N", 0.5014, 0.8361, 0.5483], ["N", 0.4977, 0.332, 0.5489], ["N", 0.6681, 0.6663, 0.5483], ["N", 0.8365, 0.0025, 0.5479], ["N", 0.6669, 0.1693, 0.5479], ["N", 0.8323, 0.4996, 0.5484], ["N", 0.0026, 0.838, 0.5484], ["N", 0.9999, 0.3366, 0.5476], ["Ga", 0.1666, 0.6664, 0.5094], ["Ga", 0.3338, 0.0007, 0.5098], ["Ga", 0.1663, 0.1663, 0.5095], ["Ga", 0.3343, 0.5004, 0.5091], ["Ga", 0.5, 0.8339, 0.5093], ["Ga", 0.4998, 0.3331, 0.5099], ["Ga", 0.6666, 0.666, 0.5094], ["Ga", 0.8346, 0.0005, 0.5092], ["Ga", 0.6665, 0.1673, 0.5093], ["Ga", 0.8328, 0.4994, 0.5095], ["Ga", 0.0002, 0.8345, 0.5095], ["Ga", 0.9999, 0.3339, 0.5089], ["N", 0.0, 0.5, 0.4963], ["N", 0.1667, 0.8333, 0.4963], ["N", 0.0, 0.0, 0.4963], ["N", 0.1667, 0.3333, 0.4963], ["N", 0.3333, 0.6667, 0.4963], ["N", 0.3333, 0.1667, 0.4963], ["N", 0.5, 0.5, 0.4963], ["N", 0.6667, 0.8333, 0.4963], ["N", 0.5, 0.0, 0.4963], ["N", 0.6667, 0.3333, 0.4963], ["N", 0.8333, 0.6667, 0.4963], ["N", 0.8333, 0.1667, 0.4963], ["Ga", 0.0, 0.5, 0.4572], ["Ga", 0.1667, 0.8333, 0.4572], ["Ga", 0.0, 0.0, 0.4572], ["Ga", 0.1667, 0.3333, 0.4572], ["Ga", 0.3333, 0.6667, 0.4572], ["Ga", 0.3333, 0.1667, 0.4572], ["Ga", 0.5, 0.5, 0.4572], ["Ga", 0.6667, 0.8333, 0.4572], ["Ga", 0.5, 0.0, 0.4572], ["Ga", 0.6667, 0.3333, 0.4572], ["Ga", 0.8333, 0.6667, 0.4572], ["Ga", 0.8333, 0.1667, 0.4572], ["N", 0.1667, 0.6667, 0.4444], ["N", 0.3333, 1.0, 0.4444], ["N", 0.1667, 0.1667, 0.4444], ["N", 0.3333, 0.5, 0.4444], ["N", 0.5, 0.8333, 0.4444], ["N", 0.5, 0.3333, 0.4444], ["N", 0.6667, 0.6667, 0.4444], ["N", 0.8333, 1.0, 0.4444], ["N", 0.6667, 0.1667, 0.4444], ["N", 0.8333, 0.5, 0.4444], ["N", 0.0, 0.8333, 0.4444], ["N", 1.0, 0.3333, 0.4444], ["Ga", 0.1667, 0.6667, 0.4052], ["Ga", 0.3333, 1.0, 0.4052], ["Ga", 0.1667, 0.1667, 0.4052], ["Ga", 0.3333, 0.5, 0.4052], ["Ga", 0.5, 0.8333, 0.4052], ["Ga", 0.5, 0.3333, 0.4052], ["Ga", 0.6667, 0.6667, 0.4052], ["Ga", 0.8333, 1.0, 0.4052], ["Ga", 0.6667, 0.1667, 0.4052], ["Ga", 0.8333, 0.5, 0.4052], ["Ga", 0.0, 0.8333, 0.4052], ["Ga", 1.0, 0.3333, 0.4052], ["N", 0.0, 0.5, 0.3924], ["N", 0.1667, 0.8333, 0.3924], ["N", 0.0, 0.0, 0.3924], ["N", 0.1667, 0.3333, 0.3924], ["N", 0.3333, 0.6667, 0.3924], ["N", 0.3333, 0.1667, 0.3924], ["N", 0.5, 0.5, 0.3924], ["N", 0.6667, 0.8333, 0.3924], ["N", 0.5, 0.0, 0.3924], ["N", 0.6667, 0.3333, 0.3924], ["N", 0.8333, 0.6667, 0.3924], ["N", 0.8333, 0.1667, 0.3924], ["Ga", 0.0, 0.5, 0.3533], ["Ga", 0.1667, 0.8333, 0.3533], ["Ga", 0.0, 0.0, 0.3533], ["Ga", 0.1667, 0.3333, 0.3533], ["Ga", 0.3333, 0.6667, 0.3533], ["Ga", 0.3333, 0.1667, 0.3533], ["Ga", 0.5, 0.5, 0.3533], ["Ga", 0.6667, 0.8333, 0.3533], ["Ga", 0.5, 0.0, 0.3533], ["Ga", 0.6667, 0.3333, 0.3533], ["Ga", 0.8333, 0.6667, 0.3533], ["Ga", 0.8333, 0.1667, 0.3533], ["N", 0.1667, 0.6667, 0.3405], ["N", 0.3333, 1.0, 0.3405], ["N", 0.1667, 0.1667, 0.3405], ["N", 0.3333, 0.5, 0.3405], ["N", 0.5, 0.8333, 0.3405], ["N", 0.5, 0.3333, 0.3405], ["N", 0.6667, 0.6667, 0.3405], ["N", 0.8333, 1.0, 0.3405], ["N", 0.6667, 0.1667, 0.3405], ["N", 0.8333, 0.5, 0.3405], ["N", 0.0, 0.8333, 0.3405], ["N", 1.0, 0.3333, 0.3405], ["H", 0.3333, 1.0, 0.3201], ["H", 0.1667, 0.1667, 0.3201], ["H", 0.3333, 0.5, 0.3201], ["H", 0.5, 0.8333, 0.3201], ["H", 0.6667, 0.6667, 0.3201], ["H", 0.6667, 0.1667, 0.3201], ["H", 0.8333, 0.5, 0.3201], ["H", 0.0, 0.8333, 0.3201], ["H", 1.0, 0.3333, 0.3201], ["Ga", 0.999, 0.4986, 0.0014], ["Ga", 0.1676, 0.8338, 0.9994], ["Ga", 0.002, 0.0002, 0.9998], ["Ga", 0.1682, 0.3323, 0.0002], ["Ga", 0.3327, 0.6646, 0.0005], ["Ga", 0.334, 0.1657, 0.9986], ["Ga", 0.5022, 0.498, 0.9988], ["Ga", 0.6625, 0.8306, 0.9974], ["Ga", 0.4958, 0.9946, 0.9989], ["Ga", 0.6635, 0.3317, 1.0], ["Ga", 0.8335, 0.6657, 0.0001], ["Ga", 0.8326, 0.165, 0.0069], ["N", 0.166, 0.6659, 0.0126], ["N", 0.3339, 0.0006, 0.0127], ["N", 0.168, 0.1664, 0.0126], ["N", 0.3347, 0.4979, 0.0127], ["N", 0.4997, 0.8321, 0.0129], ["N", 0.4985, 0.3314, 0.0128], ["N", 0.6667, 0.6669, 0.0119], ["N", 0.8316, 0.9965, 0.0122], ["N", 0.664, 0.1639, 0.0122], ["N", 0.8311, 0.4978, 0.0132], ["N", 0.9996, 0.8327, 0.0128], ["N", 0.0014, 0.3315, 0.0136], ["Ga", 0.1673, 0.6677, 0.0518], ["Ga", 0.3332, 0.0004, 0.0515], ["Ga", 0.1676, 0.1667, 0.0516], ["Ga", 0.3343, 0.5, 0.0516], ["Ga", 0.5003, 0.8334, 0.0515], ["Ga", 0.499, 0.3331, 0.0516], ["Ga", 0.6663, 0.6666, 0.0512], ["Ga", 0.8328, 0.9969, 0.0521], ["Ga", 0.6639, 0.1661, 0.0523], ["Ga", 0.8326, 0.5001, 0.052], ["Ga", 0.0002, 0.8329, 0.0517], ["Ga", 0.0022, 0.3347, 0.0529], ["N", 0.0, 0.5, 0.0647], ["N", 0.1667, 0.8333, 0.0647], ["N", 0.0, 0.0, 0.0647], ["N", 0.1667, 0.3333, 0.0647], ["N", 0.3333, 0.6667, 0.0647], ["N", 0.3333, 0.1667, 0.0647], ["N", 0.5, 0.5, 0.0647], ["N", 0.6667, 0.8333, 0.0647], ["N", 0.5, 0.0, 0.0647], ["N", 0.6667, 0.3333, 0.0647], ["N", 0.8333, 0.6667, 0.0647], ["N", 0.8333, 0.1667, 0.0647], ["Ga", 0.0, 0.5, 0.1039], ["Ga", 0.1667, 0.8333, 0.1039], ["Ga", 0.0, 0.0, 0.1039], ["Ga", 0.1667, 0.3333, 0.1039], ["Ga", 0.3333, 0.6667, 0.1039], ["Ga", 0.3333, 0.1667, 0.1039], ["Ga", 0.5, 0.5, 0.1039], ["Ga", 0.6667, 0.8333, 0.1039], ["Ga", 0.5, 0.0, 0.1039], ["Ga", 0.6667, 0.3333, 0.1039], ["Ga", 0.8333, 0.6667, 0.1039], ["Ga", 0.8333, 0.1667, 0.1039], ["N", 0.1667, 0.6667, 0.1167], ["N", 0.3333, 1.0, 0.1167], ["N", 0.1667, 0.1667, 0.1167], ["N", 0.3333, 0.5, 0.1167], ["N", 0.5, 0.8333, 0.1167], ["N", 0.5, 0.3333, 0.1167], ["N", 0.6667, 0.6667, 0.1167], ["N", 0.8333, 1.0, 0.1167], ["N", 0.6667, 0.1667, 0.1167], ["N", 0.8333, 0.5, 0.1167], ["N", 0.0, 0.8333, 0.1167], ["N", 1.0, 0.3333, 0.1167], ["Ga", 0.1667, 0.6667, 0.1558], ["Ga", 0.3333, 1.0, 0.1558], ["Ga", 0.1667, 0.1667, 0.1558], ["Ga", 0.3333, 0.5, 0.1558], ["Ga", 0.5, 0.8333, 0.1558], ["Ga", 0.5, 0.3333, 0.1558], ["Ga", 0.6667, 0.6667, 0.1558], ["Ga", 0.8333, 1.0, 0.1558], ["Ga", 0.6667, 0.1667, 0.1558], ["Ga", 0.8333, 0.5, 0.1558], ["Ga", 0.0, 0.8333, 0.1558], ["Ga", 1.0, 0.3333, 0.1558], ["N", 0.0, 0.5, 0.1686], ["N", 0.1667, 0.8333, 0.1686], ["N", 0.0, 0.0, 0.1686], ["N", 0.1667, 0.3333, 0.1686], ["N", 0.3333, 0.6667, 0.1686], ["N", 0.3333, 0.1667, 0.1686], ["N", 0.5, 0.5, 0.1686], ["N", 0.6667, 0.8333, 0.1686], ["N", 0.5, 0.0, 0.1686], ["N", 0.6667, 0.3333, 0.1686], ["N", 0.8333, 0.6667, 0.1686], ["N", 0.8333, 0.1667, 0.1686], ["Ga", 0.0, 0.5, 0.2077], ["Ga", 0.1667, 0.8333, 0.2077], ["Ga", 0.0, 0.0, 0.2077], ["Ga", 0.1667, 0.3333, 0.2077], ["Ga", 0.3333, 0.6667, 0.2077], ["Ga", 0.3333, 0.1667, 0.2077], ["Ga", 0.5, 0.5, 0.2077], ["Ga", 0.6667, 0.8333, 0.2077], ["Ga", 0.5, 0.0, 0.2077], ["Ga", 0.6667, 0.3333, 0.2077], ["Ga", 0.8333, 0.6667, 0.2077], ["Ga", 0.8333, 0.1667, 0.2077], ["N", 0.1667, 0.6667, 0.2205], ["N", 0.3333, 1.0, 0.2205], ["N", 0.1667, 0.1667, 0.2205], ["N", 0.3333, 0.5, 0.2205], ["N", 0.5, 0.8333, 0.2205], ["N", 0.5, 0.3333, 0.2205], ["N", 0.6667, 0.6667, 0.2205], ["N", 0.8333, 1.0, 0.2205], ["N", 0.6667, 0.1667, 0.2205], ["N", 0.8333, 0.5, 0.2205], ["N", 0.0, 0.8333, 0.2205], ["N", 1.0, 0.3333, 0.2205], ["H", 0.3333, 1.0, 0.2409], ["H", 0.1667, 0.1667, 0.2409], ["H", 0.3333, 0.5, 0.2409], ["H", 0.5, 0.8333, 0.2409], ["H", 0.6667, 0.6667, 0.2409], ["H", 0.6667, 0.1667, 0.2409], ["H", 0.8333, 0.5, 0.2409], ["H", 0.0, 0.8333, 0.2409], ["H", 1.0, 0.3333, 0.2409], ["O", 0.832, 0.1685, 0.5965], ["Sc", 0.1959, 0.8382, 0.6752], ["O", 0.7242, 0.473, 0.7036], ["Ca", 0.9987, 0.1805, 0.6232], ["O", 0.0921, 0.0264, 0.8626], ["O", 0.0099, 0.0055, 0.9633], ["Sc", 0.8719, 0.705, 0.6751], ["Ca", 0.3143, 0.2058, 0.8833], ["O", 0.3012, 0.9954, 0.6469], ["Sc", 0.6773, 0.9916, 0.6152], ["Sc", 0.9875, 0.6605, 0.621], ["O", 0.4755, 0.6505, 0.9165], ["Ca", 0.1851, 0.5162, 0.828], ["Ca", 0.6798, 0.6711, 0.6183], ["O", 0.3304, 0.3353, 0.9193], ["Sc", 0.7029, 0.2826, 0.7152], ["O", 0.8444, 0.6623, 0.9629], ["Ca", 0.4385, 0.9946, 0.8791], ["Sc", 0.4982, 0.9616, 0.725], ["Sc", 0.2109, 0.9925, 0.8349], ["O", 0.3064, 0.1563, 0.5997], ["O", 0.3982, 0.1164, 0.8499], ["O", 0.1612, 0.8273, 0.5987], ["Ca", 0.1187, 0.5072, 0.68], ["O", 0.1926, 0.5057, 0.9125], ["Ca", 0.364, 0.6595, 0.7453], ["O", 0.6962, 0.4825, 0.9163], ["O", 0.0284, 0.6564, 0.6939], ["O", 0.1466, 0.3868, 0.6469], ["Sc", 0.3322, 0.9949, 0.9395], ["O", 0.444, 0.3158, 0.656], ["Sc", 0.1439, 0.1646, 0.9383], ["O", 0.3377, 0.1684, 0.9614], ["Ca", 0.816, 0.3307, 0.6245], ["O", 0.9484, 0.5155, 0.8089], ["O", 0.3722, 0.8836, 0.757], ["O", 0.1593, 0.3534, 0.8608], ["O", 0.5653, 0.3304, 0.7897], ["O", 0.8881, 0.3861, 0.9125], ["O", 0.1609, 0.3485, 0.596], ["O", 0.8797, 0.8292, 0.9107], ["O", 0.8312, 0.5323, 0.648], ["O", 0.0074, 0.7175, 0.7557], ["O", 0.5031, 0.4885, 0.9617], ["O", 0.9486, 0.984, 0.8153], ["Sc", 0.9036, 0.6, 0.7245], ["Sc", 0.0171, 0.6601, 0.8376], ["Ca", 0.8487, 0.9068, 0.8549], ["O", 0.168, 0.6646, 0.6457], ["Sc", 0.0371, 0.3818, 0.9367], ["O", 0.849, 0.4084, 0.7443], ["Sc", 0.0707, 0.0843, 0.7846], ["O", 0.6304, 0.236, 0.6719], ["Ca", 0.4835, 0.1774, 0.6228], ["O", 0.8764, 0.778, 0.7136], ["O", 0.5024, 0.5029, 0.5985], ["O", 0.1927, 0.8348, 0.8681], ["O", 0.1858, 0.9953, 0.7689], ["O", 0.0122, 0.0122, 0.6004], ["O", 0.9744, 0.4637, 0.9657], ["O", 0.4129, 0.9277, 0.6896], ["Ca", 0.0105, 0.4055, 0.7756], ["Sc", 0.3468, 0.4983, 0.9424], ["O", 0.8918, 0.6965, 0.861], ["O", 0.2099, 0.6041, 0.7801], ["Sc", 0.351, 0.5108, 0.8826], ["O", 0.5626, 0.8155, 0.7241], ["O", 0.0728, 0.2776, 0.8007], ["O", 0.9969, 0.502, 0.5996], ["O", 0.5573, 0.8791, 0.6487], ["Ca", 0.4559, 0.3166, 0.8269], ["Sc", 0.1513, 0.9755, 0.6184], ["Sc", 0.6378, 0.0558, 0.6717], ["O", 0.0171, 0.5237, 0.8658], ["Sc", 0.1855, 0.7783, 0.7767], ["O", 0.6469, 0.8275, 0.9612], ["O", 0.4777, 0.9755, 0.9625], ["O", 0.1677, 0.8492, 0.9631], ["Sc", 0.8642, 0.5396, 0.8897], ["O", 0.1803, 0.9662, 0.7026], ["O", 0.0205, 0.2159, 0.9164], ["Ca", 0.3337, 0.3584, 0.6227], ["O", 0.1636, 0.3341, 0.9629], ["O", 0.8926, 0.1337, 0.8595], ["Sc", 0.639, 0.4369, 0.6666], ["O", 0.1621, 0.0017, 0.919], ["O", 0.453, 0.1534, 0.912], ["Sc", 0.826, 0.4802, 0.9452], ["O", 0.3191, 0.6515, 0.8635], ["Ca", 0.7756, 0.4837, 0.7818], ["Sc", 0.5049, 0.321, 0.9363], ["Sc", 0.0457, 0.8629, 0.8884], ["O", 0.2974, 0.5801, 0.7055], ["O", 0.7125, 0.0979, 0.7102], ["O", 0.9781, 0.0301, 0.7483], ["Sc", 0.0636, 0.9144, 0.7352], ["O", 0.5189, 0.0107, 0.5992], ["O", 0.1635, 0.8152, 0.8147], ["O", 0.4405, 0.425, 0.8633], ["Ca", 0.6811, 0.6803, 0.9325], ["O", 0.6598, 0.3257, 0.599], ["O", 0.5142, 0.1635, 0.7285], ["Sc", 0.1698, 0.5142, 0.6163], ["O", 0.3312, 0.663, 0.5977], ["O", 0.3564, 0.8496, 0.9144], ["O", 0.233, 0.1635, 0.8151], ["Sc", 0.1988, 0.6786, 0.8918], ["O", 0.0167, 0.6823, 0.9122], ["O", 0.6574, 0.3339, 0.9633], ["O", 0.02, 0.8248, 0.6489], ["O", 0.6827, 0.8433, 0.5963], ["O", 0.8565, 0.6756, 0.5971], ["O", 0.3362, 0.6522, 0.964], ["Ca", 0.3854, 0.1382, 0.6865], ["Sc", 0.4758, 0.8106, 0.9422], ["Ca", 0.7924, 0.9373, 0.7226], ["O", 0.7971, 0.1295, 0.647], ["Ca", 0.4186, 0.1306, 0.7688], ["O", 0.6687, 0.6429, 0.6655], ["Sc", 0.0005, 0.8386, 0.9436], ["Ca", 0.3563, 0.8349, 0.6238], ["Sc", 0.066, 0.1809, 0.8356], ["Sc", 0.9848, 0.3004, 0.8823], ["Ca", 0.4933, 0.7029, 0.6827]]}, "definitions": "The barrier for holes is the channel's valence edge less the insulator's, and that for electrons is the insulator's conduction edge less the channel's. By our own rule, the glass's valence edge passes over one filled level for every 20 anions, which in oxides usually puts it 0.2 to 0.7 eV under the highest, and with nitrogen can put it further. Its conduction edge passes over up to as many empty levels that are spread over fewer than ten atoms.", "run_times": ["r²SCAN and HSE06 on the channel's crystal (4 atoms): 11 s on 16 vCPUs (Intel Xeon).", "melt, quench and vibrations of the glass with PET-MAD, 6 runs (108 atoms): 1,747 to 2,456 s each on 4 vCPUs (AMD EPYC).", "r²SCAN relaxation of the glass in the DFT code, 6 runs (108 atoms): 150 to 743 s each on 16 vCPUs (AMD EPYC, Intel Xeon).", "levels of the glass in the DFT code, once with HSE06 and twice with dielectric-dependent PBE0, 6 runs (108 atoms): 341 to 473 s each on 16 vCPUs (AMD EPYC, Intel Xeon).", "melt and quench of the insulator on the channel with PET-MAD, 10 runs (292 atoms): 1,396 to 2,724 s each on 16 vCPUs (AMD EPYC).", "r²SCAN relaxation of the stack in the DFT code, 10 runs (382 atoms): 433 to 1,124 s each on 16 vCPUs (Intel Xeon)."]}